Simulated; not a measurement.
{"formula": "C24H24MnN6O8S2", "space_group": "P-1", "property": "refractive index and optical absorption", "method": {"name": "r²SCAN+rVV10 by independent particles, moved to HSE06's gap, without excitons, local fields, phonons or spin–orbit coupling", "program": "dft", "known_error": "We have no test on magnets, and in our tests on 54 other crystals with direct gaps over 1.2 eV, it missed the refractive index measured below the gap by 3% on average."}, "notes": ["In a magnet one shift for all transitions is crude, and those within an ion's own shell, which colour many such crystals, are missing. Local fields would lower the index and the absorption most for light polarised perpendicular to its chains.", "The onsets share the error of HSE06's gap. In our tests on eight chalcogenides of divalent manganese, HSE06 missed the measured gap by 0.3 eV on average, and was about 1 eV too narrow in the one oxide.", "Coordinates of k are in the reciprocal axes of the conventional cell.", "The remaining notes are on the crystal's structure and ground state.", "Without a U, the gap in r²SCAN+rVV10 of a compound with moments on an open d shell can be several times too narrow.", "r²SCAN+rVV10 can choose the wrong magnetic order, or give one to a crystal that really has none."], "caution": "The crystal's structure or ground state is in some doubt; see the notes after the results.", "structure": {"cell": {"a": 5.87, "b": 6.904, "c": 15.277, "alpha": 101.48, "beta": 99.14, "gamma": 96.32}, "sites": [["N", "2i", 0.1743, 0.7611, 0.5299], ["N", "2i", 0.2584, 0.2642, 0.0892], ["N", "2i", 0.3868, 0.7423, 0.5492], ["H", "2i", 0.0554, 0.3675, 0.2326], ["H", "2i", 0.1772, 0.3869, 0.0866], ["H", "2i", 0.1801, 0.8621, 0.694], ["H", "2i", 0.2557, 0.3242, 0.5499], ["H", "2i", 0.2151, 0.6729, 0.9675], ["H", "2i", 0.2173, 0.3561, 0.3918], ["H", "2i", 0.2766, 0.8561, 0.2475], ["H", "2i", 0.3912, 0.2704, 0.0539], ["H", "2i", 0.371, 0.7964, 0.0566], ["H", "2i", 0.411, 0.3481, 0.7141], ["H", "2i", 0.3458, 0.8593, 0.8532], ["H", "2i", 0.4317, 0.8686, 0.4103], ["Mn", "1a", 0, 0, 0], ["C", "2i", 0.0754, 0.2504, 0.7422], ["C", "2i", 0.0985, 0.765, 0.4384], ["C", "2i", 0.1406, 0.2882, 0.5952], ["C", "2i", 0.1619, 0.8134, 0.2918], ["C", "2i", 0.2275, 0.2998, 0.6863], ["C", "2i", 0.2228, 0.3181, 0.2491], ["C", "2i", 0.2486, 0.8202, 0.382], ["C", "2i", 0.3137, 0.3131, 0.3378], ["C", "2i", 0.3481, 0.2599, 0.1803], ["C", "2i", 0.3463, 0.8112, 0.7106], ["C", "2i", 0.4387, 0.8089, 0.7991], ["C", "2i", 0.468, 0.747, 0.6409], ["O", "2i", 0.08, 0.4442, 0.9068], ["O", "2i", 0.089, 0.0882, 0.8815], ["O", "2i", 0.277, 0.8115, 1], ["O", "2i", 0.4337, 0.3137, 0.8736], ["S", "2i", 0.1797, 0.2768, 0.859]], "relaxed_in": "r²SCAN+rVV10", "starting_structure": "a measured one from the Crystallography Open Database"}, "values": {"refractive_index_at_long_wavelengths": 1.95, "electronic_permittivity": 3.82, "refractive_index_at_589_nm": 2.17, "refractive_index_at_589_nm_by_polarisation": {"perpendicular to the ac plane": 1.63, "at 22° from a": 1.88, "at 31° from c": 2.82}, "birefringence_at_long_wavelengths": 0.747, "birefringence_at_589_nm": 1.186, "abbe_number": null, "onset_of_direct_absorption_at_1_per_μm_eV": 2.49, "onset_above_band_gap_eV": 0.09, "onset_of_direct_absorption_at_10_per_μm_eV": 2.55, "direct_absorption_at_589_nm_per_μm": 0, "efficiency_of_an_ideal_solar_cell_0.5_μm_thick_by_direct_absorption_percent": 10.8}, "ground_state": {"method": "r²SCAN+rVV10", "program": "dft", "energy_above_hull_meV_per_atom": 235, "magnetic_order": "ferromagnetic", "kind_of_order_is_decided_in_this_method": false}, "notes_on_the_results": {"notes": ["Every transition is moved up by 1.02 eV, which makes the least direct gap 2.49 eV, as in HSE06. The band gap in HSE06 is 2.40 eV, and without a phonon or the flip of a spin nothing is absorbed between the two.", "The transition across r²SCAN+rVV10's least direct gap, at the zone-boundary point k = (0, 0.5, 0), is forbidden or nearly so: its Kane energy 2|p|²/m is under 0.01 eV. The first transition at that point whose mean Kane energy is 1 eV or more lies 0.07 eV higher. But absorption is strong just above that gap, so the transition across the least direct gap doesn't describe the edge.", "Some polarisation reaches 1 per μm at 2.49 eV, and each has done so by 3.64 eV. But they don't all reach it at once until 4.15 eV.", "Up to 9 eV, the mean ε₂, smoothed, has peaks of 3.8 at 2.7 eV, 4.8 at 3.7 eV, 0.88 at 5.3 eV and 4.4 at 6.5 eV.", "The mean index rises by 0.8721 from 656 to 486 nm, for an Abbe number of 1.3, which doesn't count, since the crystal absorbs at or near those wavelengths.", "Sunlight (AM1.5G) offers 7.5 mA/cm² above the band gap of 2.40 eV, of which a film 500 nm thick on a mirror, with no reflection at its front, absorbs 5.6 by direct transitions. With only the radiative loss of a perfect absorber with that gap, a film's efficiency would be 10.8%.", "The remaining notes are on the crystal's structure and ground state.", "Its volume ends 5% smaller than in the measured structure from which it began. The calculation leaves out thermal and zero-point expansion.", "The magnetic order is undecided, since the lowest states are too close to rank with confidence.", "The gap depends on the order: in r²SCAN+rVV10 and on the same k-points, another state, with opposed spins and no net moment, has a gap that is 0.10 eV wider."]}, "run_times": {"this_property": ["HSE06 single point with band energies (65 atoms, 18 k-points, bands at 6 k-points, spin-polarised): 1.8 min on 32 vCPUs (AMD EPYC).", "r²SCAN+rVV10 single point with independent-particle optics, 2 runs (65 atoms, 84 k-points, spin-polarised): 3.6 min (1 k-point for the optics, 82 empty bands) and 69 min (154 empty bands) on 16 vCPUs (AMD EPYC).", "Together these used 20 vCPU-hours."]}}